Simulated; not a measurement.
{"formula": "Ta3N5", "space_group": "Cmcm", "property": "a dopant's or impurity's charge states, levels and formation energy", "of": {"defect": "Pd on Ta's site", "site": ["Ta", "4c", 0, 0.1966, 0.25]}, "series": ["Guests on Ta's site in Ta3N5 (Cmcm)", "Pd on Ta's site in different crystals"], "results": {"r²SCAN": {"method": {"name": "r²SCAN supercell at one k-point, searched from several starting structures in PBEsol, corrected for its size, and set against HSE06's band edges, with the energies of the states that are stable or nearly so from a larger supercell of 160 atoms", "program": "VASP 6.6.1 for the supercells and the alignment of the band edges, and our DFT code for the host's permittivities, gap in HSE06 and competing phases, with our own scripts for the search, the relaxations and the size correction", "known_error": "As it's run here, against 33 measured levels of 4d and 5d metals on a site (21 in Si or Ge), this method was 0.18 eV off on average, or 14% of the gap (35% at worst), and mostly too high, where guessing mid-gap is 26% off. Any that it didn't find in the gap (5) count as at its edge. That passed our mark. The tests of the method as it's run here weren't blind: the calculation, and our rules for which values count, were refined after results on those cases had been seen, though nothing was fitted to them. Formation energies were checked only for 8 interstitial 3d metals in Si, and were 0.43 eV (16%) from measured ones on average, and mostly too low.", "formation_energies": "They are VASP's, all lowered by 0.21 eV, which is our DFT code's difference from it on single points at a charge of +3, each with its own elements. That is because VASP's PAW files here are lighter. At a charge of −1 the shifted energy still lies about 0.28 eV below our DFT code's."}, "values": {"host_band_gap_in_HSE06_eV": 2.27, "stable_charges": [3, -1, -2, -3, -5], "further_charges_may_be_stable": true, "transition_levels": [{"charges": "+3/-1", "above_valence_band_eV": 1.19, "below_conduction_band_eV": 1.08}, {"charges": "-1/-2", "above_valence_band_eV": 1.4, "below_conduction_band_eV": 0.87}, {"charges": "-2/-3", "above_valence_band_eV": 1.67, "below_conduction_band_eV": 0.6}, {"charges": "-3/-5", "above_valence_band_eV": 2.25, "below_conduction_band_eV": 0.02}], "formation_energy_with_fermi_level_at_valence_band_top_eV": {"+3": 2.35, "+2": 3.61, "+1": 5.26, "-1": 7.1, "-2": 8.5, "-3": 10.17, "-4": 12.61, "-5": 14.67}, "formation_energy_with_fermi_level_in_mid_gap_eV": null, "growth_for_these_energies": {"chemical_potentials_from_elements_at_0_K_eV": {"Pd": -0.15, "Ta": -1.74}, "in_equilibrium_with": ["solid TaPd₈ from OQMD", "solid Ta₃N₄ (structure from our own calculations)"]}, "unpaired_electrons": {"+3": 0, "-1": 0, "-2": 1, "-3": 0, "-5": 0}}, "bader_charges": {"method": "Bader's partition of r²SCAN's density in our DFT code, on VASP's structures and spins, in units of e. They are usually much smaller than formal charges.", "by_the_cell's_charge": {"+3": {"guest": 0.77, "atom_that_it_replaces": 2.73, "nearest_neighbours": [{"element": "N", "count": 5, "mean_charge": -1.22, "in_the_perfect_crystal": -1.65}]}, "−1": {"guest": 1.17, "atom_that_it_replaces": 2.73, "nearest_neighbours": [{"element": "N", "count": 6, "mean_charge": -1.43, "in_the_perfect_crystal": -1.63}]}, "−2": {"guest": 1.04, "atom_that_it_replaces": 2.73, "nearest_neighbours": [{"element": "N", "count": 6, "mean_charge": -1.48, "in_the_perfect_crystal": -1.63}]}, "−3": {"guest": 0.83, "atom_that_it_replaces": 2.73, "nearest_neighbours": [{"element": "N", "count": 4, "mean_charge": -1.47, "in_the_perfect_crystal": -1.61}]}, "−5": {"guest": 0.19, "atom_that_it_replaces": 2.73, "nearest_neighbours": [{"element": "N", "count": 3, "mean_charge": -1.44, "in_the_perfect_crystal": -1.6}]}}}, "second_code": {"method": "Our DFT code repeated the stable states in r²SCAN as single points on VASP's structures and spins, with its own PAW files and its own energies of the elements. It then searched each for a lower electronic state, with the spin free and the atoms held. The structures, the band edges, any change in a larger supercell and any hydrogen-like estimate are taken from the first calculation, so those aren't checked.", "levels_above_valence_band": {"(+3/−1)": {"VASP_eV": 1.19, "dft_eV": 1.26, "difference_as_percent_of_the_gap": 3.0}, "(−1/−2)": {"VASP_eV": 1.4, "dft_eV": 1.37, "difference_as_percent_of_the_gap": -1.4}, "(−2/−3)": {"VASP_eV": 1.67, "dft_eV": 1.64, "difference_as_percent_of_the_gap": -1.2}, "(−3/−5)": {"VASP_eV": 2.25, "dft_eV": 2.23, "difference_as_percent_of_the_gap": -0.7}}, "search_by_charge": {"+3": "It found no state more than 0.05 eV lower.", "−1": "It found no state more than 0.05 eV lower.", "−2": "It found no state more than 0.05 eV lower.", "−3": "It found no state more than 0.05 eV lower.", "−5": "It found no state more than 0.05 eV lower."}}, "g0w0": {"method": "Our DFT code ran G₀W₀ from r²SCAN, without spin–orbit coupling, on the host's own cell, with a k-mesh of 4×4×2, and on the defect's closed shells, with the supercell's 80 sites and one k-point. A closed shell's quasiparticle gives the level with the atoms held, and our own code corrects that for the cell's size, taking its charge as a point. VASP's energy of the relaxation that follows is added where an electron leaves, and subtracted where one arrives. A level that takes several electrons at once is the mean of its steps. These levels weren't converged in the cell's size or checked against measurements, and a d or f level can depend strongly on the functional from which G₀W₀ starts.", "host's_gap_eV": 2.08, "levels": {"(−1/−2)": {"r²SCAN's_level_as_percent_of_HSE06's_gap": 62, "G₀W₀'s_level_above_its_valence_band_eV": 1.29, "as_percent_of_its_gap": 62, "steps": [{"from_charge": -1, "to_charge": -2, "G₀W₀'s_level_with_the_atoms_held_eV": 1.85, "r²SCAN's_relaxation_energy_eV": 0.61, "change_in_a_larger_supercell_eV": 0.05}]}, "(−2/−3)": {"r²SCAN's_level_as_percent_of_HSE06's_gap": 73, "G₀W₀'s_level_above_its_valence_band_eV": 1.53, "as_percent_of_its_gap": 74, "steps": [{"from_charge": -3, "to_charge": -2, "G₀W₀'s_level_with_the_atoms_held_eV": 1.04, "r²SCAN's_relaxation_energy_eV": 0.46, "change_in_a_larger_supercell_eV": 0.04}]}, "(−3/−5)": {"r²SCAN's_level_as_percent_of_HSE06's_gap": 99, "G₀W₀'s_level_above_its_valence_band_eV": 2.18, "as_percent_of_its_gap": 105, "steps": [{"from_charge": -3, "to_charge": -4, "G₀W₀'s_level_with_the_atoms_held_eV": 2.76, "r²SCAN's_relaxation_energy_eV": 0.36, "change_in_a_larger_supercell_eV": 0.04}, {"from_charge": -5, "to_charge": -4, "G₀W₀'s_level_with_the_atoms_held_eV": 1.13, "r²SCAN's_relaxation_energy_eV": 0.69, "change_in_a_larger_supercell_eV": 0.11}]}}}}, "HSE06": {"method": {"name": "HSE06 supercell at one k-point, with the atoms relaxed from where r²SCAN left them after a search in PBEsol, and corrected for its size, with r²SCAN's changes of energy in a larger supercell of 160 atoms", "program": "Our DFT code, after the semilocal runs in VASP 6.6.1, with our own scripts for the search, the relaxations and the size correction", "known_error": "As it's run here, against 33 measured levels of 4d and 5d metals on a site (21 in Si or Ge), this method was 0.12 eV off on average, or 10% of the gap (32% at worst), and mostly too high, where guessing mid-gap is 26% off. Any that it didn't find in the gap (6) count as at its edge. That passed our mark. The tests of the method as it's run here weren't blind: the calculation, and our rules for which values count, were refined after results on those cases had been seen, though nothing was fitted to them."}, "values": {"host_band_gap_eV": 2.27, "stable_charges": [3, 2, -2, -3], "further_charges_may_be_stable": true, "transition_levels": [{"charges": "+3/+2", "above_valence_band_eV": 1.41, "below_conduction_band_eV": 0.86}, {"charges": "+2/-2", "above_valence_band_eV": 1.41, "below_conduction_band_eV": 0.86}, {"charges": "-2/-3", "above_valence_band_eV": 1.52, "below_conduction_band_eV": 0.75}]}}, "DD-RSH-CAM": {"method": {"name": "DD-RSH-CAM supercell at one k-point, with the atoms relaxed from where r²SCAN left them after a search in PBEsol, and corrected for its size, with r²SCAN's changes of energy in a larger supercell of 160 atoms", "program": "Our DFT code, after the semilocal runs in VASP 6.6.1, with our own scripts for the search, the relaxations and the size correction", "known_error": "As it's run here, against 31 measured levels of 4d and 5d metals on a site (21 in Si or Ge), this method was 0.17 eV off on average, or 13% of the gap (32% at worst), and mostly too high, where guessing mid-gap is 25% off. Any that it didn't find in the gap (6) count as at its edge. That passed our mark. It gave no value for 2 more. The tests of the method as it's run here weren't blind: the calculation, and our rules for which values count, were refined after results on those cases had been seen, though nothing was fitted to them."}, "values": {"host_band_gap_eV": 2.31, "stable_charges": [3, -2, -3], "further_charges_may_be_stable": true, "transition_levels": [{"charges": "+3/-2", "above_valence_band_eV": 1.5, "below_conduction_band_eV": 0.81}, {"charges": "-2/-3", "above_valence_band_eV": 1.52, "below_conduction_band_eV": 0.79}]}}}, "explaining_quantities": {"about": "These are for the first supercell, and the charges that came out stable, except those whose energy is only an estimate. Each functional relaxes from the last one's structure, and stops once it's predicted to gain under 8 meV more (16 in r²SCAN, after its first step), so distances may be a few hundredths of an Å off its own minimum, or still the last one's. One k-point can split bonds that should be equal, by as much as 6% for a soft centre in a narrow gap, and so a splitting of that size doesn't show a real distortion. A guest's move off its site may be false too. Orbitals are Kohn–Sham ones at the supercell's one k-point, which misses the band edges, and count from that functional's own valence-band top with no correction for the cell's charge, so they aren't transition levels. The nearest atoms needn't all be bonded.", "host_band_edges_on_r²SCAN's_structure_with_the_mean_potentials_aligned": {"r²SCAN": {"valence_band_top_eV": 0.0, "conduction_band_bottom_eV": 1.58}, "HSE06": {"valence_band_top_eV": -0.42, "conduction_band_bottom_eV": 1.85}}, "host_static_permittivity_in_r²SCAN_principal_values": [33.6, 38.1, 57.0], "r²SCAN": {"moments_and_shares": "within VASP's atomic spheres", "nearest_atoms_of_the_replaced_atom_Å": {"N": [2.04, 2.05, 2.05, 2.06, 2.14, 2.14]}, "by_charge": {"+3": {"nearest_atoms_Å": {"N": [2.03, 2.03, 2.03, 2.05, 2.32, 2.83]}, "guest_off_its_site_Å": 0.84, "largest_move_of_a_host_atom_Å": 0.9, "the_cell's_moment_μB": 0, "highest_filled_orbital": {"eV": -0.26, "percent_on_the_guest": 8}, "lowest_empty_orbital": {"eV": 1.32, "percent_on_the_guest": 13}}, "-1": {"nearest_atoms_Å": {"N": [2.03, 2.03, 2.12, 2.12, 2.13, 2.14]}, "guest_off_its_site_Å": 0.04, "largest_move_of_a_host_atom_Å": 0.09, "the_cell's_moment_μB": 0, "highest_filled_orbital": {"eV": -0.17, "percent_on_the_guest": 7}, "lowest_empty_orbital": {"eV": 1.21, "percent_on_the_guest": 39}}, "-2": {"nearest_atoms_Å": {"N": [1.98, 1.98, 2.2, 2.21, 2.29, 2.32]}, "guest_off_its_site_Å": 0.14, "largest_move_of_a_host_atom_Å": 0.22, "the_cell's_moment_μB": 1, "moment_on_the_guest_μB": 0.47, "highest_filled_orbital": {"eV": 0.51, "percent_on_the_guest": 41}, "lowest_empty_orbital": {"eV": 1.27, "percent_on_the_guest": 48}}, "-3": {"nearest_atoms_Å": {"N": [1.95, 1.95, 2.25, 2.29, 2.47, 2.48]}, "guest_off_its_site_Å": 0.23, "largest_move_of_a_host_atom_Å": 0.37, "the_cell's_moment_μB": 0, "highest_filled_orbital": {"eV": 0.87, "percent_on_the_guest": 57}, "lowest_empty_orbital": {"eV": 1.97, "percent_on_the_guest": 30}}, "-5": {"nearest_atoms_Å": {"N": [2.05, 2.1, 2.12, 2.95], "Ta": [2.74, 2.95]}, "guest_off_its_site_Å": 1.27, "largest_move_of_a_host_atom_Å": 0.69, "the_cell's_moment_μB": 0, "highest_filled_orbital": {"eV": 0.72, "percent_on_the_guest": 40}, "lowest_empty_orbital": {"eV": 2.12, "percent_on_the_guest": 2}}}}, "HSE06": {"moments_and_shares": "Hirshfeld's and Voronoi's, in our DFT code", "nearest_atoms_of_the_replaced_atom_Å": {"N": [2.04, 2.05, 2.05, 2.06, 2.14, 2.14]}, "by_charge": {"+3": {"nearest_atoms_Å": {"N": [2.02, 2.02, 2.02, 2.03, 2.51], "Ta": [2.85]}, "guest_off_its_site_Å": 0.96, "largest_move_of_a_host_atom_Å": 0.97, "the_cell's_moment_μB": 0, "highest_filled_orbital": {"eV": -0.27, "percent_on_the_guest": 6}, "lowest_empty_orbital": {"eV": 2.31, "percent_on_the_guest": 4}}, "+2": {"nearest_atoms_Å": {"N": [2.02, 2.02, 2.03, 2.03, 2.84], "Ta": [2.85]}, "guest_off_its_site_Å": 0.92, "largest_move_of_a_host_atom_Å": 0.86, "the_cell's_moment_μB": 1, "moment_on_the_guest_μB": 0.02, "highest_filled_orbital": {"eV": 0.89, "percent_on_the_guest": 1}, "lowest_empty_orbital": {"eV": 2.64, "percent_on_the_guest": 0}}, "-2": {"nearest_atoms_Å": {"N": [1.98, 1.98, 2.2, 2.2, 2.31, 2.33]}, "guest_off_its_site_Å": 0.15, "largest_move_of_a_host_atom_Å": 0.24, "the_cell's_moment_μB": 1, "moment_on_the_guest_μB": 0.5, "highest_filled_orbital": {"eV": 0.34, "percent_on_the_guest": 26}, "lowest_empty_orbital": {"eV": 2.07, "percent_on_the_guest": 40}}, "-3": {"nearest_atoms_Å": {"N": [1.95, 1.95, 2.26, 2.29, 2.51, 2.52]}, "guest_off_its_site_Å": 0.24, "largest_move_of_a_host_atom_Å": 0.4, "the_cell's_moment_μB": 0, "highest_filled_orbital": {"eV": 0.65, "percent_on_the_guest": 41}, "lowest_empty_orbital": {"eV": 2.8, "percent_on_the_guest": 13}}}}, "DD-RSH-CAM": {"moments_and_shares": "Hirshfeld's and Voronoi's, in our DFT code", "nearest_atoms_of_the_replaced_atom_Å": {"N": [2.04, 2.05, 2.05, 2.06, 2.14, 2.14]}, "by_charge": {"+3": {"nearest_atoms_Å": {"N": [2.02, 2.02, 2.03, 2.03, 2.52], "Ta": [2.85]}, "guest_off_its_site_Å": 0.95, "largest_move_of_a_host_atom_Å": 1.0, "the_cell's_moment_μB": 0, "highest_filled_orbital": {"eV": -0.29, "percent_on_the_guest": 3}, "lowest_empty_orbital": {"eV": 2.42, "percent_on_the_guest": 3}}, "-2": {"nearest_atoms_Å": {"N": [1.98, 1.98, 2.2, 2.2, 2.31, 2.34]}, "guest_off_its_site_Å": 0.15, "largest_move_of_a_host_atom_Å": 0.24, "the_cell's_moment_μB": 1, "moment_on_the_guest_μB": 0.54, "highest_filled_orbital": {"eV": 0.17, "percent_on_the_guest": 21}, "lowest_empty_orbital": {"eV": 2.23, "percent_on_the_guest": 40}}, "-3": {"nearest_atoms_Å": {"N": [1.95, 1.95, 2.26, 2.29, 2.51, 2.52]}, "guest_off_its_site_Å": 0.24, "largest_move_of_a_host_atom_Å": 0.4, "the_cell's_moment_μB": 0, "highest_filled_orbital": {"eV": 0.52, "percent_on_the_guest": 36}, "lowest_empty_orbital": {"eV": 2.86, "percent_on_the_guest": 6}}}}}, "structure": {"host": {"relaxed_in": "r²SCAN", "relaxed_by": "our DFT code", "cell": {"a": 3.872, "b": 10.262, "c": 10.298}, "sites": [["Ta", "4c", 0, 0.1966, 0.25], ["Ta", "8f", 0, 0.1334, 0.56], ["N", "4c", 0, 0.763, 0.25], ["N", "8f", 0, 0.047, 0.1187], ["N", "8f", 0, 0.3079, 0.0741]], "starting_structure": "a measured one from the Crystallography Open Database"}, "defect_in_r²SCAN": {"supercell_vectors_Å": [[0.0, -10.262, 0.0], [0.0, 0.0, 10.298], [-9.681, -5.131, 0.0]], "the_16_nearest_atoms_from_the_guest_by_charge_Å": {"+3": [["N", -2.03, 0.05, -0.03], ["N", 0.0, 0.21, 2.02], ["N", 2.03, 0.02, -0.03], ["N", 0.0, 0.15, -2.04], ["N", -0.01, -2.29, 0.42], ["N", -0.01, -2.76, -0.61], ["Ta", -1.96, 0.88, 1.89], ["Ta", 1.98, 0.87, 1.9], ["Ta", -1.96, 0.86, -1.96], ["Ta", 1.97, 0.86, -1.96], ["N", -1.94, 2.75, 1.34], ["N", 1.96, 2.74, 1.34], ["N", -1.93, 2.74, -1.4], ["N", 1.94, 2.73, -1.4], ["Ta", 0.0, -1.3, 3.4], ["Ta", 0.0, -1.31, -3.46]], "-1": [["N", 0.01, -1.48, 1.39], ["N", 0.01, -1.48, -1.38], ["N", 0.0, 1.22, 1.73], ["N", 0.0, 1.21, -1.74], ["N", 2.01, 0.72, 0.0], ["N", -2.01, 0.73, 0.0], ["Ta", -1.94, 1.75, -1.91], ["Ta", -1.94, 1.75, 1.91], ["Ta", 1.95, 1.75, -1.91], ["Ta", 0.0, -0.62, -3.18], ["Ta", 0.0, -0.63, 3.19], ["Ta", 1.94, 1.76, 1.92], ["N", -1.93, 0.0, -3.32], ["N", -1.93, 0.0, 3.33], ["N", 1.94, -0.01, -3.33], ["Ta", 0.0, -3.33, -1.94]], "-2": [["N", 0.01, -1.41, -1.39], ["N", 0.0, -1.42, 1.39], ["N", 0.0, 1.29, 1.78], ["N", 0.0, 1.29, -1.79], ["N", 2.08, 0.96, 0.0], ["N", -2.1, 0.97, 0.0], ["Ta", 0.0, -0.51, 3.16], ["Ta", 0.0, -0.51, -3.17], ["Ta", -1.93, 1.84, -1.9], ["Ta", -1.93, 1.85, 1.9], ["Ta", 1.93, 1.85, -1.9], ["Ta", 1.93, 1.85, 1.9], ["Ta", 0.0, -3.24, -1.97], ["Ta", 0.0, -3.24, 1.97], ["N", -1.94, 0.1, -3.33], ["N", 1.94, 0.1, -3.33]], "-3": [["N", 0.02, -1.37, 1.38], ["N", 0.02, -1.36, -1.4], ["N", 0.01, 1.37, 1.79], ["N", 0.01, 1.38, -1.83], ["N", 2.18, 1.17, -0.01], ["N", -2.18, 1.19, -0.01], ["Ta", 0.01, -0.42, 3.13], ["Ta", 0.01, -0.42, -3.15], ["Ta", -1.91, 1.93, 1.88], ["Ta", -1.91, 1.93, -1.9], ["Ta", 1.94, 1.93, 1.88], ["Ta", 1.93, 1.93, -1.9], ["Ta", 0.01, -3.17, 1.99], ["Ta", 0.01, -3.17, -1.99], ["N", -1.93, 0.18, 3.32], ["N", 1.95, 0.18, 3.31]], "-5": [["N", 1.02, 1.77, -0.04], ["N", -1.13, -1.13, 1.36], ["N", -1.11, -1.11, -1.43], ["Ta", 2.68, 0.54, -0.03], ["Ta", 0.7, 2.14, 1.9], ["N", -1.19, 1.77, 2.04], ["N", -1.19, 1.77, -2.09], ["Ta", 0.7, 2.15, -1.97], ["N", 2.74, -1.08, 1.32], ["N", 2.73, -1.07, -1.38], ["Ta", -1.17, -0.19, 3.04], ["Ta", -1.17, -0.19, -3.12], ["N", 0.78, 0.38, 3.34], ["N", -3.24, 1.32, -0.03], ["N", 0.78, 0.39, -3.39], ["N", 2.74, 1.55, 1.85]]}}}, "notes": {"on all the methods": ["Charges from +3 to −5 were calculated, in a supercell of 80 atoms whose images lie 10.3 Å apart. There, at one mean-value k-point, away from Γ, VASP relaxed 152 defect structures with PBEsol, and then, with r²SCAN, the best at each charge that the defect held. A relaxation stops, often at its first step in the second functional, once it is predicted to gain under 4 meV more in the first or 8 meV in the second (16 after its first step), and that gain is counted. One that runs out of steps may have up to 50 meV left. The size correction (after Kumagai and Oba) uses a static permittivity of 34 to 57 by axis. Of the structures in PBEsol, 52 began from random distortions on the reported site, at charges of +3, +2, −1, −2, −3, −4 and −5, and 16 of these came to no usable end. Where PBEsol left other forms near the best there, the lowest few were relaxed in r²SCAN too. Last, twelve in PBEsol began from the best structure of a nearby charge. That stage found no clearly lower state that is counted. Since the first supercell's size can decide between close structures, one more of them, at a charge of −5, was relaxed in r²SCAN in a larger one too. No clearly lower state came of that. Each of two sites of Ta had its own search through the charges. The numbers here are for the site Ta1, on which the defect costs least in PBEsol at a charge of −3.", "The levels on the other site are only for information, and are from r²SCAN's energies in the first supercell, counted from HSE06's valence-band top. On Ta2 it costs 0.29 eV less in mid-gap, and has (0/−1) not settled; (−1/−2) at 1.77 eV; (−2/−3) at 1.96 eV; (−3/−5) at 2.07 eV. So a lower state on another site may have been missed.", "No charge more positive than +3 was calculated, though it may reach one, so a level may be missing, and the formation energy too high.", "Only the nearest neighbours are listed, so longer bonds may be left out.", "An element's sites are numbered in the order in which the structure lists them.", "Every value leaves out spin–orbit coupling, which in r²SCAN hardly changes the host's gap.", "The host was relaxed with its symmetry kept. On a coarser k-mesh that both codes took, VASP's gap with the supercell's PAW files differs from our DFT code's in HSE06 by −0.074 eV (−3.2%), and in DD-RSH-CAM by −0.147 eV (−6.4%). The conduction-band bottom is set by our DFT code's gap, so depths below it from VASP's cells would change by as much against VASP's own.", "DD-RSH-CAM's share of exact exchange comes from the electronic permittivity in r²SCAN, and wasn't made self-consistent. Fitted to the screening in the random-phase approximation on r²SCAN's bands, its inverse range is 1.43 Å⁻¹.", "The search can still miss a lower structure. In 91 settled defects of a random sample, twelve further random starting structures at each charge that they held lowered the least energy at some Fermi level by over 0.1 eV in 11, in r²SCAN's first supercell. The median of those falls was 0.4 eV (17% of the gap), and the largest 1.9 eV. Counting unstable charges too, 27 of 424 states fell by over 0.1 eV. This record's values include no such further random structures.", "To scale any error here, 0.1 eV is 4.4% of this crystal's gap in HSE06. The tests and other runs of ours that the methods' notes cite mostly used earlier builds of the programs."], "on r²SCAN": ["Aligned by the mean electrostatic potential, HSE06's valence-band top lies 0.42 eV below r²SCAN's, and its conduction-band bottom 0.26 eV above r²SCAN's, whose gap is 1.58 eV with the supercell's settings. Unless it is said below, a deep level stays put while those edges move, so its depth changes by that edge's shift.", "With r²SCAN, VASP also relaxed the states that are stable or nearly so in a larger supercell, of 160 atoms whose images lie 12.9 Å apart, and corrected them likewise. That changed their energies by −0.48 eV at +3, −0.40 eV at +2, −0.36 eV at +1, −0.17 eV at 0, +0.02 eV at −1, +0.07 eV at −2, +0.11 eV at −3, +0.14 eV at −4 and +0.25 eV at −5. The results include those changes, while the structures and the relaxation that follows a capture are the first cell's. Any other charge takes the change of the nearest one that was repeated. Counting from the valence-band top, the first cell alone gave (+3/−1) unsettled at 1.06 eV; (−1/−2) at 1.35 eV; (−2/−3) at 1.63 eV; (−3/−5) at 2.18 eV. A still larger cell might move (+3/−1) and the formation energy by up to as much again, either way.", "The level (+3/−1) takes more than one electron at once (negative U), and there the charge +2 lies 0.07 eV higher, +1 lies 0.53 eV higher and 0 lies 1.06 eV higher. The level (−3/−5) takes more than one electron at once (negative U), and there the charge −4 lies 0.19 eV higher.", "At a charge of −3, it has 4 N at 1.95 to 2.29 Å, where Ta had 6 N at 2.05 to 2.14 Å (of which 2 N are now 2.48 Å away). At a charge of −2, with one unpaired electron and 51% of the atoms' spin on one Pd, it has 6 N at 1.98 to 2.32 Å, where Ta had 6 N at 2.05 to 2.14 Å. At a charge of −1, it has 6 N at 2.03 to 2.14 Å, where Ta had 6 N at 2.05 to 2.14 Å. At a charge of −5, it has 3 N at 2.05 to 2.12 Å, where Ta had 6 N at 2.05 to 2.14 Å (of which 3 N are now 2.95 to 3.50 Å away), and lies 1.3 Å off the site. At a charge of +3, it has 5 N at 2.03 to 2.32 Å, where Ta had 6 N at 2.05 to 2.14 Å (of which 1 N is now 2.83 Å away), and lies 0.8 Å off the site, and 2 N atoms have moved 0.9 Å off their sites, and two N have formed a bond of 1.13 Å.", "By these energies the crystal can't form from N₂ at 1000 K and 1 bar (−1.03 eV for N), so the growth that needs the least of that gas is taken, whether or not it is the best.", "The atoms then move, by 2.6 amu^½ Å in mass-weighted distance, and give 0.63 eV to phonons, so the emission peaks at 0.63 eV. Of that relaxation, 0.10 eV is the correction for the cell's size, mostly for the ions' polarisation beyond it. The motion and its forces are only those within the cell. That makes the band 0.71 eV wide at half its height in the cold, and 0.71 eV at 300 K. The two states' parabolas cross 0.16 eV up, which is the classical barrier to capture without light. Any error in HSE06's gap passes into these energies. That isn't among the levels above, since the state at a charge of +2 misses being stable by 0.07 eV where it comes nearest. In that state, with one unpaired electron and 73% of the atoms' spin on two N, it has 4 N at 2.04 Å, where Ta had 6 N at 2.05 to 2.14 Å (of which 2 N are now 2.77 to 2.81 Å away), and lies 0.9 Å off the site, and 2 N atoms have moved 0.8 Å off their sites, and two N have formed a bond of 1.18 Å. Stiff modes rule the phonons' mean energy, and far softer ones the atoms' motion, so that Huang–Rhys factor can't be trusted. This isn't the light of a transition within Pd's own d or f shells, which wasn't calculated. By these energies so much of what the capture frees goes to phonons that it would hardly give light, so its peak and width are only for information. In our tests of an earlier version of this method in GaN, emission peaks were 0.15 to 0.9 eV too low, or 4 to 26% of its gap.", "Where Pd has a partly filled d or f shell, its levels are less sure, since r²SCAN misplaces such a shell. That near the conduction-band bottom, and at so high a charge, (−3/−5) may not lie in the gap at all, given the error of the correction for the cell's size. At a charge of −5 the correction for the cell's size is 0.5 eV. It takes the charge as a point, and hasn't been tested here at so high a charge, so what rests on that state is less sure than usual.", "These numbers aren't settled, and are only for information. In mid-gap the formation energy came out at 5.75 eV.", "With the Fermi level at the valence-band top, the formation energy is 6.97 eV at a charge of 0. By these runs that charge is never stable.", "The level (−3/−5) lies inside r²SCAN's own conduction band, and would leave the gap if it moved with that edge to HSE06's.", "The chemical potentials rest on energies at 0 K in r²SCAN, by our DFT code, of the elements, the host and any competing phases, each relaxed within its symmetry and searched for lower magnetic states in small cells. Those phases were picked from lists of known and predicted crystals by earlier calculations and learned potentials' estimates, so one may have been missed. Unmeasured cells that seem to be only the host with a little of the guest weren't counted.", "The potentials depend on a compound of which our lists have no measured structure. If it isn't really so stable, the defect would usually cost less."], "on HSE06": ["Our DFT code then relaxed the perfect cell and nine of the defect's structures in HSE06, on the same lattice. The perfect cell's atoms moved by up to 0.01 Å, which gained 0.03 eV, and the defect's structures were given the same moves beforehand. The valence-band top and the gap of 2.27 eV are HSE06's by our DFT code for the crystal's own cell, whose atoms were relaxed likewise, but on a k-mesh and with its symmetry kept. That hardly changed the gap.", "At each structure's end our DFT code searched for a lower electronic state, with the net spin free. The atoms were held in that search, so it can miss a state that is lower only once they have moved. For the states that count it found none more than 0.03 eV lower.", "With r²SCAN, VASP also relaxed the states that are stable or nearly so in a larger supercell, of 160 atoms whose images lie 12.9 Å apart, and corrected them likewise. That changed their energies by −0.48 eV at +3, −0.40 eV at +2, −0.36 eV at +1, −0.17 eV at 0, +0.02 eV at −1, +0.07 eV at −2, +0.11 eV at −3, +0.14 eV at −4 and +0.25 eV at −5. HSE06 wasn't run in that cell, and its energies at those charges are given the same changes. A still larger cell might move a level by up to as much again, either way. Any other charge takes the change of the nearest one that was repeated.", "As the Fermi level rises through the gap, the defect's charge goes from +3 to +2, then −2, then −3. (+3/+2) lies 1.41 eV above the valence-band top and 0.86 eV below the conduction-band bottom. (+2/−2) lies 1.41 eV above the valence-band top and 0.86 eV below the conduction-band bottom. It takes more than one electron at once (negative U), and there the charge +1 lies 0.46 eV higher, 0 lies 0.87 eV higher and −1 lies 0.15 eV higher. (−2/−3) lies 1.52 eV above the valence-band top and 0.75 eV below the conduction-band bottom.", "Counting from the valence-band top, the study from r²SCAN's energies, in the same gap, has (+3/−1) at 1.19 eV; (−1/−2) at 1.40 eV; (−2/−3) at 1.67 eV; (−3/−5) at 2.25 eV.", "At a charge of −3, it has 4 N at 1.95 to 2.29 Å, where Ta had 6 N at 2.05 to 2.14 Å (of which 2 N are now 2.51 Å away). At a charge of −2, with one unpaired electron and 50% of the atoms' spin on one Pd, it has 6 N at 1.98 to 2.33 Å, where Ta had 6 N at 2.05 to 2.14 Å. At a charge of +2, with one unpaired electron and 70% of the atoms' spin on two N, it has 4 N at 2.03 Å, where Ta had 6 N at 2.05 to 2.14 Å (of which 2 N are now 2.84 to 2.88 Å away), and lies 0.9 Å off the site, and 2 N atoms have moved 0.9 Å off their sites, and two N have formed a bond of 1.16 Å. At a charge of +3, it has 4 N at 2.02 Å, where Ta had 6 N at 2.05 to 2.14 Å (of which 2 N are now 2.51 to 2.96 Å away), and lies 1.0 Å off the site, and 2 N atoms have moved 0.8 to 1.0 Å off their sites, and two N have formed a bond of 1.09 Å.", "At a charge of −5 it can rearrange, but the best such structure that was found misses being stable by 0.16 eV where it comes nearest: it has 3 N at 2.05 to 2.15 Å, where Ta had 6 N at 2.05 to 2.14 Å (of which 3 N are now 2.96 to 3.55 Å away), and lies 1.3 Å off the site.", "The defect's own relaxation in HSE06 gained 0.21 eV at +3, 0.11 eV at +2, 0.10 eV at +1, 0.04 eV at 0, 0.01 eV at −1, 0.01 eV at −2, 0.02 eV at −3, 0.05 eV at −4 and 0.03 eV at −5.", "The following capture's numbers are only for information, and aren't settled, since one of its two states isn't counted as stable. The atoms then move, by 2.2 amu^½ Å in mass-weighted distance, and give 0.63 eV to phonons, so the emission peaks at 0.64 eV. Of that relaxation, 0.12 eV is the correction for the cell's size, mostly for the ions' polarisation beyond it. The motion and its forces are only those within the cell. By the forces that set off that motion, the phonons' mean energy is 57 meV, and so the Huang–Rhys factor is 11. That makes the band 0.45 eV wide at half its height in the cold, and 0.50 eV at 300 K. The two states' parabolas cross 0.16 eV up, which is the classical barrier to capture without light. Any error in HSE06's gap passes into these energies. That isn't among the levels above, since the state at a charge of −1 misses being stable by 0.15 eV where it comes nearest. In that state, it has 6 N at 2.03 to 2.14 Å, where Ta had 6 N at 2.05 to 2.14 Å.", "Where Pd has a partly filled d or f shell, its levels are less sure, since its starting structures and spins come from semilocal functionals, and a hybrid too can misplace such a shell.", "The search can miss holes that are trapped on separate anions, and the hybrid was given a further start for them only where its notes say so, on one choice of atoms. So a state with several holes may lie lower than any here, by some tenths of an eV or more, which would move or add levels on the valence band's side."], "on DD-RSH-CAM": ["Our DFT code then relaxed the perfect cell and nine of the defect's structures in DD-RSH-CAM, on the same lattice. The perfect cell's atoms moved by up to 0.01 Å, which gained 0.04 eV, and the defect's structures were given the same moves beforehand. The valence-band top and the gap of 2.31 eV are DD-RSH-CAM's by our DFT code for the crystal's own cell, whose atoms were relaxed likewise, but on a k-mesh and with its symmetry kept. That widened the gap by 0.01 eV. DD-RSH-CAM's share of exact exchange falls from 100% at short range to 11% at long range, which is the inverse of the crystal's electronic permittivity, and is half way between at 0.3 Å. Where a band edge is made of d levels whose shell isn't full, DD-RSH-CAM's gap can be far too wide: by 1 to 3 eV in the monoxides from MnO to NiO (Liu et al., 2020, J. Phys.: Condens. Matter 32, 015502). In our tests it is 0.7 eV too wide in TiO₂, whose shell is empty, and in LiCoO₂, whose cobalt has no moment, it is 6.5 eV where HSE06 gives 4.2.", "At each structure's end our DFT code searched for a lower electronic state, with the net spin free. The atoms were held in that search, so it can miss a state that is lower only once they have moved. For the states that count it found none more than 0.03 eV lower.", "With r²SCAN, VASP also relaxed the states that are stable or nearly so in a larger supercell, of 160 atoms whose images lie 12.9 Å apart, and corrected them likewise. That changed their energies by −0.48 eV at +3, −0.40 eV at +2, −0.36 eV at +1, −0.17 eV at 0, +0.02 eV at −1, +0.07 eV at −2, +0.11 eV at −3, +0.14 eV at −4 and +0.25 eV at −5. DD-RSH-CAM wasn't run in that cell, and its energies at those charges are given the same changes. A still larger cell might move a level by up to as much again, either way. Any other charge takes the change of the nearest one that was repeated.", "As the Fermi level rises through the gap, the defect's charge goes from +3 to −2, then −3. (+3/−2) lies 1.50 eV above the valence-band top and 0.81 eV below the conduction-band bottom. It takes more than one electron at once (negative U), and there the charge +2 lies 0.02 eV higher, +1 lies 0.46 eV higher, 0 lies 0.80 eV higher and −1 lies 0.34 eV higher. (−2/−3) lies 1.52 eV above the valence-band top and 0.79 eV below the conduction-band bottom.", "Counting from the valence-band top, the study from r²SCAN's energies, in HSE06's gap of 2.3 eV, has (+3/−1) at 1.19 eV; (−1/−2) at 1.40 eV; (−2/−3) at 1.67 eV; (−3/−5) at 2.25 eV. That puts (+3/−1) 1.08 eV, (−1/−2) 0.87 eV, (−2/−3) 0.60 eV and (−3/−5) 0.02 eV below HSE06's conduction-band bottom.", "At a charge of −3, it has 4 N at 1.95 to 2.29 Å, where Ta had 6 N at 2.05 to 2.14 Å (of which 2 N are now 2.52 Å away). At a charge of −2, with one unpaired electron and 53% of the atoms' spin on one Pd, it has 6 N at 1.98 to 2.34 Å, where Ta had 6 N at 2.05 to 2.14 Å. At a charge of +3, it has 4 N at 2.02 Å, where Ta had 6 N at 2.05 to 2.14 Å (of which 2 N are now 2.52 to 2.95 Å away), and lies 0.9 Å off the site, and 2 N atoms have moved 0.8 to 1.0 Å off their sites, and two N have formed a bond of 1.09 Å.", "At a charge of −5 it can rearrange, but the best such structure that was found misses being stable by 0.23 eV where it comes nearest: it has 3 N at 2.06 to 2.15 Å, where Ta had 6 N at 2.05 to 2.14 Å (of which 3 N are now 2.96 to 3.56 Å away), and lies 1.3 Å off the site.", "The defect's own relaxation in DD-RSH-CAM gained 0.28 eV at +3, 0.15 eV at +2, 0.14 eV at +1, 0.09 eV at 0, 0.01 eV at −1, 0.01 eV at −2, 0.02 eV at −3, 0.07 eV at −4 and 0.03 eV at −5.", "The following capture's numbers are only for information, and aren't settled, since one of its two states isn't counted as stable. At a charge of −2 the defect can capture a hole from the valence-band top, which frees 1.16 eV. The atoms then move, by 2.2 amu^½ Å in mass-weighted distance, and give 0.60 eV to phonons, so the emission peaks at 0.56 eV. Of that relaxation, 0.12 eV is the correction for the cell's size, mostly for the ions' polarisation beyond it. The motion and its forces are only those within the cell. By the forces that set off that motion, the phonons' mean energy is 56 meV, and so the Huang–Rhys factor is 11. That makes the band 0.43 eV wide at half its height in the cold, and 0.48 eV at 300 K. The two states' parabolas cross 0.13 eV up, which is the classical barrier to capture without light. Any error in DD-RSH-CAM's gap passes into these energies. This capture is at the level (−1/−2), 1.16 eV above the valence-band top and 1.15 eV below the conduction-band bottom. That isn't among the levels above, since the state at a charge of −1 misses being stable by 0.34 eV where it comes nearest. In that state, it has 6 N at 2.03 to 2.14 Å, where Ta had 6 N at 2.05 to 2.14 Å.", "Where Pd has a partly filled d or f shell, its levels are less sure, since its starting structures and spins come from semilocal functionals, and a hybrid too can misplace such a shell."]}, "run_times": ["HSE06 single point, with a search for lower states, in our DFT code, 2 runs (80 atoms): 372 to 618 s each on 8 vCPUs (AMD EPYC).", "HSE06 relaxation, with a search for lower states, in our DFT code, 10 runs (80 atoms): 414 to 8,524 s each on 8 vCPUs (AMD EPYC, Intel Xeon).", "HSE06 band edges of the host in our DFT code (16 atoms): 33 s on 16 vCPUs (AMD EPYC).", "HSE06 relaxation of the host's own cell in our DFT code (16 atoms): 104 s on 8 vCPUs (AMD EPYC).", "HSE06 band edges of the host in our DFT code (16 atoms): 78 s on 8 vCPUs (AMD EPYC).", "DD-RSH-CAM single point, with a search for lower states, in our DFT code, 2 runs (80 atoms): 364 to 937 s each on 8 vCPUs (AMD EPYC).", "DD-RSH-CAM relaxation, with a search for lower states, in our DFT code, 10 runs (80 atoms): 778 to 3,267 s each on 8 vCPUs (AMD EPYC, Intel Xeon).", "DD-RSH-CAM band edges of the host in our DFT code (16 atoms): 43 s on 16 vCPUs (AMD EPYC).", "DD-RSH-CAM relaxation of the host's own cell in our DFT code (16 atoms): 138 s on 8 vCPUs (AMD EPYC).", "DD-RSH-CAM band edges of the host in our DFT code (16 atoms): 245 s on 8 vCPUs (Intel Xeon).", "HSE06 single point of a reference in our DFT code, 2 runs (1 atoms): 34 s each on 8 vCPUs (AMD EPYC, Intel Xeon).", "r²SCAN single point, with a search for lower states, in our DFT code, 6 runs (80 atoms): 58 to 450 s each on 8 vCPUs (AMD EPYC, Intel Xeon).", "r²SCAN single point of a reference in our DFT code, 2 runs (1 atoms): 3 to 5 s each on 8 vCPUs (AMD EPYC).", "G₀W₀ of the host in our DFT code (16 atoms): 69 s on 16 vCPUs (Intel Xeon).", "G₀W₀ of a doped supercell in our DFT code, 3 runs (80 atoms): 85 to 290 s each on 16 vCPUs (AMD EPYC, Intel Xeon)."]}